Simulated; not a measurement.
{"formula": "Ba2PdAgSb2", "space_group": "P-6m2", "property": "plasma frequency and Fermi velocity", "method": {"name": "r²SCAN+rVV10", "program": "The DFT code and BoltzTraP2 26.3.1", "known_error": "In our tests on 28 metals, its plasma frequencies missed the measured ones by 13% in the median and were mostly too high, most of all in the magnets Fe and FeSn, at 1.7 and 2.6 times the measured."}, "notes": ["BoltzTraP2 interpolated the bands from 640 irreducible k-points. The sums over the Fermi surface are at 300 K, without spin–orbit coupling. The plasma frequency is Drude's, unscreened. All electrons are taken to have one mean free path λ, which isn't calculated. Correlations that make electrons heavier are left out."], "structure": {"cell": {"a": 4.688, "c": 9.608}, "sites": [["Ba", "2g", 0, 0, 0.2434], ["Pd", "1c", "1/3", "2/3", 0], ["Ag", "1f", "2/3", "1/3", 0.5], ["Sb", "1d", "1/3", "2/3", 0.5], ["Sb", "1e", "2/3", "1/3", 0]], "relaxed_in": "r²SCAN+rVV10", "starting_structure": "a calculated one from the Open Quantum Materials Database"}, "values": {"plasma_frequency_eV": 3.08, "rms_fermi_velocity_1e5_m_per_s": 6.65, "resistivity_times_mean_free_path_1e-16_ohm_m2": 35.1, "lowest_plasma_frequency_eV": 0.22, "highest_plasma_frequency_eV": 3.77, "resistivity_times_mean_free_path_along_best_axis_1e-16_ohm_m2": 23.4, "resistivity_times_mean_free_path_along_worst_axis_1e-16_ohm_m2": null}, "ground_state": {"method": "r²SCAN+rVV10", "program": "dft", "energy_above_hull_meV_per_atom": 6, "magnetic_order": "none"}, "notes_on_the_results": {"notes": ["The plasma frequency is 3.77 eV in the ab plane and 0.22 along c, with a root mean square of 3.08. On their own k-mesh, these sums have 0.25 states per eV and atom at the Fermi level.", "The resistivity times λ is 23.4 × 10⁻¹⁶ Ω m² in the ab plane and 6100 along c, with a harmonic mean of 35.1. A product of over 999 isn't given as a value, since it is only rough, and the k-mesh's noise can make it far too low."]}, "run_times": {"this_property": ["r²SCAN+rVV10 single point with band energies, 2 runs (6 atoms, 324 k-points): 23 s (bands at 42 k-points) and 40 s (bands at 96 k-points) on 4 vCPUs (AMD EPYC).", "r²SCAN+rVV10 single point with band energies, 5 runs (6 atoms, 324 k-points): from 16 s (bands at 320 k-points) to 22 s (bands at 640 k-points) on 16 vCPUs (AMD EPYC), summing to 96 s.", "BoltzTraP2, band interpolation and Boltzmann transport, 4 runs (6 atoms, 4 bands): from 3 s (42 irreducible k-points) to 8 s (640 irreducible k-points) on 4 vCPUs (AMD EPYC), summing to 17 s.", "Together these used 31 vCPU-minutes."]}}